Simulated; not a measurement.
{"formula": "KBO2", "space_group": "R-3c", "property": "relaxed structure and ground state", "method": {"name": "r²SCAN+D3", "program": "dft", "in_general": "The crystal is relaxed with density functional theory in a plane-wave PAW code, using r²SCAN+D3, with spin. That is r²SCAN, a meta-GGA functional, with the D3(BJ) correction for dispersion forces. DFT starts from a learned potential's guess (PET-MAD or PET-OMat) where that lies near the starting structure, and from the starting structure too where the guess goes far. A few collinear magnetic orders are tried wherever a moment survives, and the relaxation keeps the starting symmetry unless such an order lowers it. All this is at 0 K, for perfectly ordered crystals, without zero-point energy, spin–orbit coupling or a Hubbard U. D3 adds an attraction between pairs of atoms, whose strength goes by their elements and their numbers of neighbours. It is used with Becke–Johnson damping and without its three-body term. D4 has one, but its pair terms differ too, since they depend on charges and have other fitted numbers. In the binding between layers, chains or molecules, that difference outweighed the triples in about half of 38 crystals that we compared. For some elements the pairs' strength can change abruptly with the number of neighbours, which put steps of up to 75 meV per atom in the energies of their measured crystals as we scaled the cells. Such steps turned up with Cr, Mn, Fe, Co, Ni, Ge, Mo, Tc, Ru, Pd, In, Sn, W, Re, Tl and Pb, though seldom with some of them."}, "structure": {"cell": {"a": 12.723, "c": 7.108}, "sites": [["K", "18e", 0.4393, 0, 0.25], ["B", "18e", 0.1134, 0, 0.25], ["O", "18e", 0.2166, 0, 0.25], ["O", "18e", 0.8915, 0, 0.25]], "relaxed_in": "r²SCAN+D3", "starting_structure": "a measured one from the Crystallography Open Database", "before_relaxation": {"space_group": "R-3c", "cell": {"a": 12.76, "c": 7.34}, "sites": [["K", "18e", 0.4387, 0, 0.25], ["B", "18e", 0.1111, 0, 0.25], ["O", "18e", 0.2157, 0, 0.25], ["O", "18e", 0.8916, 0, 0.25]]}}, "values": {"volume_Å3_per_atom": 13.84, "density_g_per_cm3": 2.46, "formation_energy_eV_per_atom": -2.497, "band_gap_eV": 4.91, "least_direct_gap_eV": 4.91, "magnetic_order": "none"}, "measured": ["Measured at an unlisted temperature: a = 12.760 Å and c = 7.340 Å (Schneider and Carpenter, Acta Crystallographica B 26, 1189, 1970; COD 2106433). The relaxed volume is 3.7% smaller. In the measured cell, the relaxed fractional coordinates put every atom within 0.03 Å of its measured place."], "notes_on_the_results": {"notes": ["Relaxed KBO₂: space group R-3c, 24 atoms in the primitive cell, 13.84 Å³ per atom, 2.46 g/cm³", "Neighbours: K has 7 O at 2.75 to 2.83 Å. B has 3 O (1 at 1.31 and 2 at 1.41 Å). O1 has 1 B at 1.31 Å and 5 K (2 at 2.76, 2 at 2.77 and 1 at 2.83 Å). O2 has 2 B at 1.41 Å (124° apart) and 2 K at 2.75 Å. The shortest K–B distance is 3.08 Å and K–K 3.33 Å.", "Formation energy: −2.497 eV per atom, from bcc K (space group Im-3m), α-rhombohedral B (space group R-3m) and O₂ molecules.", "Magnetism: no moments survive from a start with parallel spins.", "Band gap (r²SCAN+D3): 4.91 eV, direct, at Γ."]}, "run_times": {"this_calculation": ["r²SCAN+D3 single point, 2 runs (24 atoms): 15 s (28 k-points, spin-polarised) and 19 s (135 k-points) on 4 vCPUs (AMD EPYC).", "r²SCAN+D3 relaxation (24 atoms, 28 k-points, 7 steps): 16 s on 4 vCPUs (AMD EPYC).", "r²SCAN+D3 single point with band energies (24 atoms, 28 k-points, bands at 44 k-points): 11 s on 16 vCPUs (AMD EPYC).", "r²SCAN+D3 single point with band energies (24 atoms, 28 k-points, bands at 3 k-points): 8 s on 4 vCPUs (AMD EPYC).", "s-dftd3, D3 dispersion energies at several volumes (24 atoms): 1 s on 4 vCPUs (Intel Xeon).", "Together these used 6.9 vCPU-minutes."]}}